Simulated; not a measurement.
{"formula": "NaMoF6", "space_group": "C2/m", "property": "electric field gradients and quadrupole couplings", "method": {"name": "r²SCAN+U (U = 2.7 eV on Mo)", "program": "dft", "known_error": "In our tests on 74 crystals, none a known magnet or with a U, 83 quadrupole couplings lay typically 10% from the measured ones, but small ones can be far off, and in four salts with nearly degenerate d orbitals Fe's Mössbauer splittings were mostly 1.6 to 3 times too large."}, "notes": ["The gradients are for atoms at rest. Vzz is the tensor's principal value of largest size. A coupling is the size of eQVzz/h, for the isotope's tabulated quadrupole moment Q (Stone, IAEA, INDC(NDS)-0833, 2021). A site's number counts its element's sites in the structure's order.", "The gradients are those of the magnetic state, whose order, uneven filling of the orbitals or slight distortion can give a site a gradient or an asymmetry that the structure's symmetry forbids. Where it makes a site's atoms differ, the largest is given. An NQR line leaves out the hyperfine field of that order, which would split it.", "The remaining notes are on the crystal's structure and ground state.", "The gap in r²SCAN+U may be too narrow, but a U on Mo or W can also open a gap in a crystal that is really a metal.", "r²SCAN+U can choose the wrong magnetic order, or give one to a crystal that really has none.", "A U can give moments to a compound with one d electron that really has none, as it does the metal SrVO₃, and VO₂, whose ions really pair.", "With a U, an order of the d orbitals can distort a crystal far more than it really does."], "caution": "The crystal's structure or ground state is in some doubt; see the notes after the results.", "structure": {"cell": {"a": 9.71, "b": 5.978, "c": 5.562, "beta": 124.71}, "sites": [["Na", "2a", 0, 0, 0], ["Mo", "2d", 0, 0.5, 0.5], ["F", "4i", 0.2729, 0, 0.1674], ["F", "8j", 0.0498, 0.2724, 0.3276]], "relaxed_in": "r²SCAN+U (U = 2.7 eV on Mo)", "starting_structure": "a calculated one from the Materials Project"}, "values": {"sites": {"Na": {"Vzz_1e21_V_per_m2": -0.34, "asymmetry": 0.34, "Vzz_axis": "towards a neighbouring F", "isotope": "23Na", "quadrupole_coupling_size_MHz": 0.856, "highest_NQR_line_MHz": 0.436}, "Mo": {"Vzz_1e21_V_per_m2": 17.3, "asymmetry": 0.12, "isotope": "95Mo", "quadrupole_coupling_size_MHz": 9.22, "highest_NQR_line_MHz": 2.76}, "F1": {"Vzz_1e21_V_per_m2": 8.16, "asymmetry": 0.78}, "F2": {"Vzz_1e21_V_per_m2": 7.0, "asymmetry": 0.47}}}, "ground_state": {"method": "r²SCAN+U", "program": "dft", "energy_above_hull_meV_per_atom": 0, "magnetic_order": "ferromagnetic", "kind_of_order_is_decided_in_this_method": false}, "notes_on_the_results": {"notes": ["The remaining notes are on the crystal's structure and ground state.", "The crystal's relaxation moved far from the starting structure.", "The crystal's relaxation began in space group Fm-3m with 8 atoms in the primitive cell, and didn't keep that symmetry.", "The magnetic order is undecided, since the lowest states are too close to rank with confidence.", "The electrons with a U may settle in several states, and this is the lowest that a search found in this cell."]}, "run_times": {"this_property": ["r²SCAN+U single point with electric field gradients (8 atoms, 336 k-points, spin-polarised): 10 s on 16 vCPUs (AMD EPYC)."]}}